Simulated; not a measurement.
{"formula": "Ti5TaC3", "space_group": "C2/m", "property": "plasma frequency and Fermi velocity", "method": {"name": "r²SCAN", "program": "The DFT code and BoltzTraP2 26.3.1", "known_error": "In our tests on 28 metals, its plasma frequencies missed the measured ones by 13% in the median and were mostly too high, most of all in the magnets Fe and FeSn, at 1.7 and 2.6 times the measured."}, "notes": ["BoltzTraP2 interpolated the bands from 1842 irreducible k-points. The sums over the Fermi surface are at 300 K, without spin–orbit coupling. The plasma frequency is Drude's, unscreened. All electrons are taken to have one mean free path λ, which isn't calculated. Correlations that make electrons heavier are left out."], "structure": {"cell": {"a": 9.509, "b": 7.107, "c": 7.805, "beta": 115.04}, "sites": [["Ti", "4g", 0, 0.2995, 0], ["Ti", "4i", 0.2333, 0, 0.0289], ["Ti", "4i", 0.432, 0, 0.6343], ["Ti", "8j", 0.1689, 0.2018, 0.6692], ["Ta", "4i", 0.0989, 0, 0.3006], ["C", "2a", 0, 0, 0], ["C", "2c", 0, 0, 0.5], ["C", "4i", 0.3343, 0, 0.8348], ["C", "4i", 0.3361, 0, 0.332]], "relaxed_in": "r²SCAN", "starting_structure": "a calculated one from the Alexandria database"}, "values": {"plasma_frequency_eV": 3.26, "rms_fermi_velocity_1e5_m_per_s": 3.19, "resistivity_times_mean_free_path_1e-16_ohm_m2": 15.8, "lowest_plasma_frequency_eV": 2.97, "highest_plasma_frequency_eV": 3.57, "resistivity_times_mean_free_path_along_best_axis_1e-16_ohm_m2": 13.0, "resistivity_times_mean_free_path_along_worst_axis_1e-16_ohm_m2": 19.1}, "ground_state": {"method": "r²SCAN", "program": "dft", "energy_above_hull_meV_per_atom": 28, "magnetic_order": "none"}, "notes_on_the_results": {"notes": ["The plasma frequency is 3.57 eV at 21° from the normal to the bc plane, 3.22 along b and 2.97 at 21° from c, with a root mean square of 3.26.", "The resistivity times λ is 13.0 × 10⁻¹⁶ Ω m² at 20° from the normal to the bc plane, 16.6 along b and 19.1 at 20° from c, with a harmonic mean of 15.8."]}, "run_times": {"this_property": ["r²SCAN single point with band energies, 8 runs (18 atoms, 192 k-points): from 14 s (bands at 93 k-points) to 55 s (bands at 921 k-points) on 16 vCPUs (AMD EPYC), summing to 4.5 min.", "BoltzTraP2, band interpolation and Boltzmann transport, 4 runs (18 atoms): from 3 s (8 bands, 93 irreducible k-points) to 22 s (9 bands, 1,842 irreducible k-points) on 4 vCPUs (AMD EPYC), summing to 34 s.", "Together these used 74 vCPU-minutes."]}}